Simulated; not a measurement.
{"film": "amorphous InGaZnO₄ of low density (4.75 g/cm³)", "defect": "two H in an oxygen vacancy", "method": "Plane-wave PAW DFT in VASP 6.6.1, with the potentials In_d, Ga_d_GW, Zn, O and H, at 450 eV, in a periodic amorphous cell of about 72 metal atoms, made self-consistent at the one k-point (¼, ¼, ¼). Each run begins with a rough one in PBEsol, which in a charged cell gives a BRMIX warning, as it starts from neutral atoms. Every run is a single point at a structure that r²SCAN relaxed in our DFT code, in a cell that a learned potential had quenched. A defect's structure is a minimum from a search about one site. It needn't be the lowest there, nor its charge the stable one. The cell has one defect for about 100 O, and a uniform background cancels any charge. Its O are matched to the perfect film's by the least movement, which also names any vacant site, and a distance from the defect is from the nearest of that site and its H. r²SCAN and LAK are meta-GGAs, and HSE06 is a screened hybrid. A quadrupole coupling, as NMR sees it, is C_Q = eQV_zz/h, where V_zz is the largest principal value in size of the electric field gradient at the nucleus, with the atoms at rest and no spin. η is that tensor's asymmetry, from 0 to 1, and near 1 the sign of C_Q means little. Q is 2.85783 for ²H, −25.58 for ¹⁷O, 772 for ¹¹⁵In, 107 for ⁷¹Ga and 122 for ⁶⁷Zn, in mb (Pyykkö, Mol. Phys. 116, 1328, 2018), the last good to 8%. The cores are frozen, so their polarisation is left out. The atoms described are any H, any hydroxyl's O, the nearest metal to any H on metal and, where electrons are trapped, the nearby metal or pair of metals whose spheres gain most s electrons in r²SCAN. Beside an H, those must also match the metals that hold the electrons in our DFT code. If that leaves no O or no metal, the most changed one is added, which is that within 4 Å whose 1s level the defect moves most, up or down. In, Ga and Zn count as bonded to O within 2.65, 2.35 and 2.5 Å, and to H within 2.45, 2.2 and 2.25, and H to O within 1.3.", "film's_making": "The film is modelled by 8 cubic, periodic and stoichiometric cells of 168 atoms, with no surface and no hydrogen of their own. A learned potential cooled each from a melt, at 10 K/ps from 1,900 to 700 K, in a swollen box that it then released, which left it less dense, with wider voids. r²SCAN relaxed the cells to zero pressure, though a cube keeps a shear stress of about 1 GPa, and aged them: it put a vacancy (neutral, and +2) or a proton at each O, or a hydride beside each metal atom, relaxed, undid that and relaxed again, and kept any form that was over 0.04 eV lower with no O–O or metal–metal bond. A wider search can still find lower ones. A sputtered or ALD film isn't made so, and its structure may differ.", "known_errors": "Against PySCF's r²SCAN with all electrons in 11 small molecules, the gradients at In, Ga and Zn were on average 10 to 12% too small with the usual potentials, and 2 to 4% with semicore ones, which free the next s and p shells. With either they were about 4% too small at O, and 3% too large at H. In four cells of amorphous InGaZnO₄, semicore potentials raised In's by 10%, Ga's by 9% and Zn's by 4%. No value here is corrected for that. In five defects' cells with the usual potentials, a cutoff of 600 eV or four k-points moved an element's in r²SCAN by under 1% on average. No larger cell was tried, and no second code has repeated a film.", "lab_check": "Against seven measured couplings of Zn, Ga and O in crystalline oxides and hydroxides, r²SCAN's median miss was 20%, which misses our bar of 15%, LAK's 20% and HSE06's 18%. r²SCAN's were 20 to 26% too small at three Ga, 43% at the one Zn, and up to 17% too large at three O. With semicore potentials, which we tried afterwards, its median miss was 18%. We found none at In or H, or in a film.", "series": "Quadrupole couplings: pairs of H in oxygen vacancies in amorphous InGaZnO₄ of low density (4.75 g/cm³)", "cell": {"name": "cell 7, site 148", "atoms_with_no_defect": "In24 Ga24 Zn24 O96", "side_Å": 13.74, "film's_density_g/cm³": 4.75}, "charge": "+2", "hydrogen_is": "one H on metal and a hydroxyl", "metals_about_the_vacant_site_in_the_perfect_film": "InGaZn", "atoms_within_4_Å_of_the_defect_or_described_below,_by_their_numbers_in_this_cell,_xyz_in_Å": "the vacant site: 0.25 -0.10 0.17; H 167: 0.00 0.00 0.00; H 168: -2.44 0.87 1.44; O 123: -2.56 -0.07 1.25; Ga 44: -1.43 -0.82 -0.04; In 17: 1.56 0.26 -1.40; Zn 52: 2.10 -0.75 1.86; O 136: 0.09 -1.13 -2.41; In 1: -4.15 -0.94 2.53; O 78: 0.62 -1.89 2.21; O 125: -2.38 -0.43 -1.58; O 164: 2.69 1.50 -0.15; O 162: -1.44 -2.60 0.46; O 90: -5.31 0.74 2.32; Ga 24: 0.34 -3.11 0.84; O 72: -3.63 0.33 4.30; O 91: 1.43 -2.93 -0.58; O 86: -0.72 0.03 3.97; O 102: 1.95 0.90 2.78; Ga 25: -2.01 1.07 4.73; Zn 48: -1.02 -1.74 3.35; O 153: 1.21 1.48 -3.02; O 151: 3.60 -1.29 0.94; O 117: 3.00 -1.08 -2.03; O 99: -1.69 2.85 4.47; Ga 46: -1.62 -1.21 -3.10; In 21: -4.38 0.13 -1.65; Ga 37: -5.09 1.50 4.00; O 144: -2.83 -2.38 3.42; O 75: -5.78 -0.34 -0.17; In 23: 1.50 -2.60 -2.67", "nuclei": [{"nucleus": "²H of atom 167", "is": "an H on metal", "neighbours_(and_how_many_O_each_metal_has)": "Ga at 1.64 Å (3 O), In at 2.11 Å (4 O); nearest O at 2.66 and 2.85 Å", "C_Q_MHz": {"r²SCAN": 0.067, "LAK": 0.07, "HSE06": 0.069}, "η": {"r²SCAN": 0.14, "LAK": 0.14, "HSE06": 0.13}}, {"nucleus": "²H of atom 168", "is": "a hydroxyl's H", "neighbours_(and_how_many_O_each_metal_has)": "nearest O at 0.964 and 3.01 Å; its O has Ga at 1.88 Å (3 O), In at 2.21 Å (6 O)", "C_Q_MHz": {"r²SCAN": 0.306, "LAK": 0.307, "HSE06": 0.307}, "η": {"r²SCAN": 0.08, "LAK": 0.08, "HSE06": 0.08}}, {"nucleus": "¹⁷O of atom 123", "is": "a hydroxyl's O", "neighbours_(and_how_many_O_each_metal_has)": "Ga at 1.88 Å (3 O), In at 2.21 Å (6 O); H at 0.964 Å", "from_the_defect_Å": 0.96, "in_the_perfect_film": "Ga at 1.84 Å (4 O), In at 2.11 Å (6 O), In at 2.20 Å (5 O)", "moved_from_there_Å": 0.65, "in_the_perfect_film_in_r²SCAN": {"C_Q_MHz": 4.88, "η": 0.36}, "C_Q_MHz": {"r²SCAN": 7.45, "LAK": -7.31, "HSE06": 7.6}, "η": {"r²SCAN": 0.92, "LAK": 0.97, "HSE06": 0.88}}, {"nucleus": "⁷¹Ga of atom 44", "is": "the nearest metal to an H on metal", "neighbours": "O at 1.85, 1.85 and 1.88 Å; H at 1.64 Å; nearest metal Ga at 3.03 Å", "from_the_defect_Å": 1.64, "in_the_perfect_film": "O at 1.83, 1.84, 1.87 and 1.90 Å; nearest metal In at 3.02 Å", "moved_from_there_Å": 0.13, "in_the_perfect_film_in_r²SCAN": {"C_Q_MHz": -18.2, "η": 0.89}, "C_Q_MHz": {"r²SCAN": 10.9, "LAK": 11.2, "HSE06": 11.1}, "η": {"r²SCAN": 0.55, "LAK": 0.55, "HSE06": 0.64}}], "other_atoms_within_4_Å": {"columns": "the atom (and its neighbours), its distance from the defect in Å, C_Q in MHz in the perfect film in r²SCAN, the same here in r²SCAN, LAK and HSE06, and η here in r²SCAN", "rows": ["In 17 (4 O and 1 H, was 5 O) 2.07 -162 177 175 191 0.17", "Zn 52 (3 O, was 4 O) 2.59 15.7 54.5 55.6 55.3 0.24", "O 136 (In2Ga, was In2Ga2) 2.66 3.58 4.96 4.65 5.15 0.56", "In 1 (6 O) 2.71 144 -230 -229 -243 0.22", "O 78 (GaZn2, was Ga2Zn2) 2.74 -2.97 3.95 3.70 4.04 0.17", "O 125 (InGa2) 2.89 4.77 5.55 5.07 5.81 0.27", "O 164 (In2Ga) 2.94 4.59 5.31 4.97 5.56 0.76", "O 162 (Ga2Zn) 3.00 4.76 5.47 5.13 5.59 0.42", "O 90 (InGa2) 3.01 4.51 4.94 4.48 5.20 0.24", "Ga 24 (4 O) 3.09 13.0 12.2 12.1 12.6 0.78", "O 72 (InGa2) 3.15 3.81 3.64 3.32 3.83 0.72", "O 91 (In2Ga) 3.16 -5.32 4.46 4.21 -4.67 1.00", "O 86 (Ga2Zn) 3.17 4.80 4.85 4.40 5.05 0.36", "O 102 (GaZn2) 3.27 5.59 4.92 4.56 5.07 0.16", "Ga 25 (4 O) 3.33 -9.9 -9.7 -9.8 -10.5 0.87", "Zn 48 (4 O) 3.53 30.7 27.6 28.2 28.0 0.34", "O 153 (In2Ga) 3.57 5.59 5.97 5.41 6.25 0.10", "O 151 (InZn2) 3.63 5.52 4.63 4.30 4.84 0.68", "O 117 (In3Zn) 3.66 2.61 2.72 2.44 2.89 0.98", "O 99 (GaZn2) 3.69 4.72 4.61 4.32 4.71 0.56", "Ga 46 (4 O) 3.70 26.7 21.5 21.4 22.3 0.81", "In 21 (4 O, was 5 O) 3.73 163 -298 -292 -317 0.94", "Ga 37 (4 O) 3.74 -22.4 -22.2 -22.4 -23.5 0.87", "O 144 (In2Zn2) 3.82 -3.58 -3.64 -3.55 -3.77 0.51", "O 75 (In2Ga) 3.90 5.29 5.87 5.49 6.11 0.12", "In 23 (5 O) 3.98 363 425 418 448 0.26"]}, "run_times": ["r²SCAN ground state, with core levels and field gradients, in VASP, 2 runs (168 to 169 atoms): 833 to 931 s each on 16 vCPUs (AMD EPYC).", "LAK ground state, with core levels and field gradients, in VASP (169 atoms): 774 s on 16 vCPUs (Intel Xeon).", "HSE06 ground state, with core levels and field gradients, in VASP (169 atoms): 2,492 s on 16 vCPUs (Intel Xeon)."]}